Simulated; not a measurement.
{"formula": "Y3Se", "space_group": "R-3m", "property": "plasma frequency and Fermi velocity", "method": {"name": "r²SCAN+rVV10", "program": "The DFT code and BoltzTraP2 26.3.1", "known_error": "In our tests on 28 metals, its plasma frequencies missed the measured ones by 13% in the median and were mostly too high, most of all in the magnets Fe and FeSn, at 1.7 and 2.6 times the measured."}, "notes": ["BoltzTraP2 interpolated the bands from 266 irreducible k-points. The sums over the Fermi surface are at 300 K, without spin–orbit coupling. The plasma frequency is Drude's, unscreened. All electrons are taken to have one mean free path λ, which isn't calculated. Correlations that make electrons heavier are left out.", "These are the figures of the magnetic order that is given, and can change much with that order.", "The remaining notes are on the crystal's structure and ground state.", "r²SCAN+rVV10 can give a metal moments that are too large, or that the real one lacks, and can choose the wrong order."], "structure": {"cell": {"a": 3.793, "c": 28.628}, "sites": [["Y", "3a", 0, 0, 0], ["Y", "6c", 0, 0, 0.2317], ["Se", "3b", 0, 0, 0.5]], "relaxed_in": "r²SCAN+rVV10", "starting_structure": "a calculated one from the Alexandria database"}, "values": {"plasma_frequency_eV": 2.0, "rms_fermi_velocity_1e5_m_per_s": 2.51, "resistivity_times_mean_free_path_1e-16_ohm_m2": 33.6, "lowest_plasma_frequency_eV": 1.42, "highest_plasma_frequency_eV": 2.24, "resistivity_times_mean_free_path_along_best_axis_1e-16_ohm_m2": 27.4, "resistivity_times_mean_free_path_along_worst_axis_1e-16_ohm_m2": 61.6}, "ground_state": {"method": "r²SCAN+rVV10", "program": "dft", "energy_above_hull_meV_per_atom": 42, "magnetic_order": "antiferromagnetic"}, "notes_on_the_results": {"notes": ["The plasma frequency is 2.24 eV in the ab plane and 1.42 along c, with a root mean square of 2.00. On their own k-mesh, these sums have 0.72 states per eV and atom at the Fermi level.", "The resistivity times λ is 27.4 × 10⁻¹⁶ Ω m² in the ab plane and 61.6 along c, with a harmonic mean of 33.6."]}, "run_times": {"this_property": ["r²SCAN+rVV10 single point with band energies, 5 runs (8 atoms, 392 k-points, spin-polarised): from 11 s (bands at 40 k-points) to 36 s (bands at 320 k-points) on 16 vCPUs (AMD EPYC), summing to 2.1 min.", "BoltzTraP2, band interpolation and Boltzmann transport, 3 runs (8 atoms, 12 bands): from 3 s (40 irreducible k-points) to 4 s (266 irreducible k-points) on 4 vCPUs (Intel Xeon), summing to 10 s.", "Together these used 34 vCPU-minutes."]}}